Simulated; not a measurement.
{"material": "amorphous SiO₂/largely crystalline HfO₂ with an oxide layer of 50% Mg and 50% V, at 3.6×10¹⁴ cations/cm²", "family": "thinner and thicker dipole layers between amorphous silica and largely crystalline hafnia", "design": {"dopant": "V", "codopant": "Mg", "share": 50, "cations": 4}, "added_cations_1e14_per_cm2": {"Mg": 1.81, "V": 1.81}, "method": "Learned potentials made this structure. NEP89 quenched the two films, and PET-MAD relaxed them, and then, with every mass set to 25 u, melted the middle of the stack at 5000 K, held it at 3200 K for 4.5 ps, cooled it to 1400 K in 9 ps and then to 100 K, and relaxed it. r²SCAN at 500 eV (PAW, Γ point, dipole correction) then relaxed it for up to 12 steps, towards 0.12 eV/Å. Atoms tagged 0 stayed where the potentials put them, and those tagged 2 moved as one body. The undoped stacks' and crystalline oxides' values were calculated beforehand in the DFT code, with the same PAW files. A threshold shift is the vacuum step of a blank, which is the same stack with a layer of HfO₂, less this stack's. The blank's layer has as many cations as this one. What HSE06 adds to the blank is taken from a blank with eight. No cell was tested for whether bonds still join the silica to the hafnia.", "check_against_measurements": "At this dose the method failed its check. With La, Al and Y, mean shifts from the blank were 0.165 V off, where predicting no shift gives 0.166, though the three came out in the measured order. From the stack with no layer, which wasn't the check's zero, they were 0.05 V off. The measured values were interpolated or scaled from other doses, and the other elements and quantities are unchecked at this one. Measured with Mg alone, in other stacks: −0.2 V (Ritzenthaler et al., ICICDT 2015) and −0.5 V (Sato et al., VLSI Symposium 2008), both at unknown doses. No measured shift was compared for V.", "limits": "There is no silicon channel, gate metal or fixed charge, and the layer was put at the interface by hand. The potentials have no explicit long-range electrostatics. PET-MAD's energies favour large dipoles more than r²SCAN's do, so it probably exaggerates differences between layers. The slab's free faces can set its gap. The melt's height is fixed by an assumed volume for each oxide, which the added thickness mostly repeats.", "note": "This is one small glass. Its step scatters from glass to glass by 0.6 to 1.2 V, depending on the layer, so only the mean of many is a prediction. A state's shares are as the DFT code divides it among the atoms, and another division would give other shares.", "zero_of_the_shifts": "The blank only adds HfO₂ to HfO₂, which should shift nothing, yet its vacuum step lies 0.21 ± 0.05 V from that of the stack with no layer, for an unknown cause. So the zero of these shifts is unsure by about that much, and those from the blank were mostly more negative than the measured ones. This layer's mean shift is negative from the blank and positive from the stack with no layer, so the calculation doesn't show which way it moves a threshold.", "threshold_shift_of_all_cells_V": {"mean": -0.188, "standard_error": 0.069, "cells": 125, "mean_from_the_stack_with_no_layer": 0.022}, "r2SCAN": {"vacuum_step_hafnia_less_silica_eV": -2.008, "slab_gap_eV": 2.319, "highest_filled_state_shares": {"Si": 0.03, "O": 0.96, "Hf": 0.0, "V": 0.0, "Mg": 0.01}, "lowest_empty_state_shares": {"Si": 0.0, "O": 0.28, "Hf": 0.02, "V": 0.7, "Mg": 0.0}, "threshold_shift_V": 0.188, "largest_force_left_eV_per_angstrom": 0.119, "dopants": {"Mg": {"effective_coordination_number": 3.73, "oxygen_bond_angstrom": 1.993, "share_of_its_oxygens_on_Si": 0.57, "share_of_its_oxygens_on_Hf": 0.57}, "V": {"effective_coordination_number": 3.87, "oxygen_bond_angstrom": 1.708, "share_of_its_oxygens_on_Si": 0.29, "share_of_its_oxygens_on_Hf": 0.43}}, "Si_O_Si_bridges": 42, "oxygens_on_one_Si": 12, "O_O_bonds": 0}, "structure_from_the_learned_potentials": {"cell_angstrom": [10.5, 10.5, 28.0], "elements": "Si Si Si O O O O O Si O O O O O O O O O Si O Si O O O Si O O O O O Si O Si O O Si Si O Si Si Si O O O Si O O O Si O O Si O Si Si O O O O O O O O Si O O O Si Si O Si Si Hf O O Hf Hf O Hf O O O O O O Hf O Hf O Hf Hf O O Hf Hf O O O O Hf O O Hf O O O O Hf Hf Hf O Hf O O O O O Hf O O O O O Hf O Hf Hf O Hf O O O Hf O Hf O O O O O Hf O O O V O O O O O O V Mg Mg O", "tags": "10100011001001011011010010101011010110001111011001101101000110010101100012212221222112122222121212221112112111221111212111212122111122222121112111111111111", "positions_angstrom": [[6.167, 7.752, 11.292], [5.356, 6.507, 5.911], [5.625, 1.485, 9.185], [4.18, 5.397, 5.75], [1.628, 4.806, 5.678], [1.114, 8.47, 7.845], [4.947, 2.265, 10.402], [8.592, 4.997, 9.51], [8.049, 5.33, 6.123], [6.78, 2.412, 8.576], [3.194, 1.111, 18.756], [6.089, 2.103, 6.059], [2.906, 4.525, 7.974], [3.538, 2.899, 12.365], [0.042, 10.028, 6.046], [9.052, 2.751, 13.395], [7.389, 6.686, 11.128], [6.75, 5.894, 5.318], [2.875, 5.562, 9.217], [6.564, 9.251, 11.781], [1.043, 8.726, 6.253], [5.444, 7.907, 9.857], [2.514, 9.02, 5.694], [9.442, 9.755, 8.379], [0.815, 2.045, 9.489], [4.476, 9.098, 7.597], [0.216, 1.176, 10.704], [7.927, 3.803, 6.631], [0.222, 9.951, 12.838], [8.487, 1.21, 6.828], [0.527, 4.752, 10.81], [2.399, 2.304, 9.85], [0.017, 8.71, 9.003], [2.906, 4.997, 14.526], [3.513, 2.834, 6.037], [3.58, 3.05, 10.746], [9.678, 3.222, 14.815], [0.571, 7.324, 5.592], [4.574, 1.642, 6.41], [4.758, 7.742, 8.431], [7.593, 2.702, 12.629], [8.838, 9.887, 10.932], [6.413, 0.156, 9.681], [7.494, 1.441, 11.639], [0.358, 5.767, 6.031], [0.187, 3.526, 9.816], [0.748, 9.198, 10.344], [5.62, 6.753, 7.494], [9.351, 6.058, 8.557], [1.44, 5.804, 9.976], [9.774, 5.432, 11.617], [4.083, 9.208, 6.016], [3.698, 4.654, 10.323], [7.995, 8.966, 14.615], [9.804, 0.37, 7.25], [9.68, 7.383, 9.375], [4.896, 7.964, 5.292], [0.142, 5.61, 7.652], [4.504, 1.344, 8.015], [8.52, 3.677, 15.816], [3.769, 7.622, 14.943], [0.369, 1.413, 7.955], [4.37, 0.25, 5.592], [8.222, 5.315, 11.056], [9.456, 5.36, 5.296], [7.886, 0.016, 14.126], [3.315, 7.041, 8.597], [10.394, 10.212, 11.316], [7.34, 10.461, 11.022], [8.207, 6.273, 7.443], [3.06, 4.377, 6.351], [7.349, 2.369, 7.04], [5.844, 7.196, 14.291], [9.81, 5.159, 22.652], [6.313, 7.966, 22.707], [7.903, 7.328, 18.38], [1.063, 9.117, 22.276], [9.812, 10.409, 22.653], [8.06, 3.866, 22.281], [1.172, 6.786, 13.47], [1.062, 7.647, 20.886], [1.06, 5.123, 20.694], [2.81, 5.159, 22.648], [9.356, 8.941, 18.327], [6.215, 6.469, 19.125], [2.812, 1.283, 21.178], [4.951, 0.248, 16.971], [8.063, 9.116, 22.281], [6.308, 2.716, 22.708], [6.31, 1.28, 21.183], [1.061, 3.867, 22.276], [8.059, 2.396, 20.894], [1.723, 6.445, 16.671], [2.812, 6.533, 21.178], [6.836, 4.506, 16.227], [4.57, 10.372, 20.695], [3.457, 3.624, 18.158], [2.812, 7.969, 22.703], [4.567, 5.123, 20.696], [4.562, 3.867, 22.278], [4.677, 0.677, 14.172], [7.571, 6.308, 16.769], [4.891, 2.224, 17.831], [8.062, 7.646, 20.892], [0.924, 0.264, 16.997], [9.48, 8.895, 15.28], [8.06, 5.12, 20.698], [4.356, 2.55, 14.13], [0.693, 9.784, 18.662], [4.588, 5.23, 18.665], [4.564, 7.647, 20.89], [9.809, 1.281, 21.181], [4.491, 5.962, 16.762], [5.948, 5.289, 14.64], [7.98, 0.707, 16.674], [5.683, 2.579, 15.993], [8.06, 10.371, 20.698], [7.978, 0.086, 18.534], [6.311, 5.157, 22.655], [0.723, 3.744, 17.757], [2.62, 8.998, 18.564], [0.135, 2.111, 15.478], [1.06, 10.372, 20.694], [1.692, 2.169, 17.044], [9.814, 7.968, 22.704], [4.385, 9.821, 18.638], [4.565, 9.117, 22.279], [1.059, 2.396, 20.887], [1.019, 5.492, 18.486], [3.031, 2.436, 15.702], [6.075, 3.946, 18.071], [2.814, 6.209, 19.106], [6.313, 6.53, 21.182], [4.562, 2.398, 20.888], [9.81, 6.532, 21.18], [6.312, 10.407, 22.657], [2.813, 10.41, 22.646], [6.417, 2.588, 13.708], [2.809, 2.719, 22.702], [6.515, 8.913, 15.425], [6.297, 0.583, 15.326], [6.641, 9.006, 18.494], [9.812, 2.718, 22.705], [1.435, 4.319, 12.123], [3.162, 6.312, 15.77], [9.807, 6.409, 18.976], [7.472, 4.092, 11.776], [7.786, 7.624, 13.738], [5.198, 7.207, 12.461], [0.116, 4.564, 14.575], [9.852, 0.876, 19.1], [1.396, 5.171, 13.623], [9.752, 0.346, 15.689], [0.08, 8.343, 13.767], [6.231, 1.199, 19.066]]}, "structure_after_r2SCAN": {"cell_angstrom": [10.5, 10.5, 28.0], "elements": "Si Si Si O O O O O Si O O O O O O O O O Si O Si O O O Si O O O O O Si O Si O O Si Si O Si Si Si O O O Si O O O Si O O Si O Si Si O O O O O O O O Si O O O Si Si O Si Si Hf O O Hf Hf O Hf O O O O O O Hf O Hf O Hf Hf O O Hf Hf O O O O Hf O O Hf O O O O Hf Hf Hf O Hf O O O O O Hf O O O O O Hf O Hf Hf O Hf O O O Hf O Hf O O O O O Hf O O O V O O O O O O V Mg Mg O", "tags": "10100011001001011011010010101011010110001111011001101101000110010101100012212221222112122222121212221112112111221111212111212122111122222121112111111111111", "positions_angstrom": [[6.097, 7.674, 11.326], [5.356, 6.507, 5.911], [5.607, 1.503, 9.196], [4.18, 5.397, 5.75], [1.628, 4.806, 5.678], [1.114, 8.47, 7.845], [4.924, 2.296, 10.404], [8.602, 4.992, 9.503], [8.049, 5.33, 6.123], [6.78, 2.412, 8.576], [2.757, 0.998, 18.777], [6.089, 2.103, 6.059], [2.906, 4.525, 7.974], [3.391, 2.806, 12.367], [0.042, 10.028, 6.046], [8.729, 2.641, 13.533], [7.339, 6.632, 11.169], [6.75, 5.894, 5.318], [2.862, 5.56, 9.22], [6.492, 9.169, 11.822], [1.043, 8.726, 6.253], [5.431, 7.867, 9.869], [2.514, 9.02, 5.694], [9.442, 9.755, 8.379], [0.79, 2.04, 9.492], [4.476, 9.098, 7.597], [0.134, 1.195, 10.696], [7.927, 3.803, 6.631], [0.136, 9.987, 12.85], [8.487, 1.21, 6.828], [0.527, 4.776, 10.826], [2.377, 2.246, 9.845], [0.017, 8.71, 9.003], [2.533, 4.884, 14.725], [3.513, 2.834, 6.037], [3.524, 3.013, 10.759], [9.398, 3.162, 14.903], [0.571, 7.324, 5.592], [4.574, 1.642, 6.41], [4.758, 7.742, 8.431], [7.35, 2.715, 12.645], [8.749, 9.932, 10.964], [6.343, 0.155, 9.724], [7.242, 1.345, 11.823], [0.358, 5.767, 6.031], [0.214, 3.543, 9.834], [0.685, 9.221, 10.366], [5.62, 6.753, 7.494], [9.351, 6.058, 8.557], [1.432, 5.83, 9.991], [9.751, 5.437, 11.623], [4.083, 9.208, 6.016], [3.63, 4.622, 10.35], [7.751, 8.775, 14.723], [9.804, 0.37, 7.25], [9.678, 7.382, 9.375], [4.896, 7.964, 5.292], [0.142, 5.61, 7.652], [4.504, 1.344, 8.015], [8.261, 3.616, 15.928], [3.453, 7.545, 15.02], [0.369, 1.413, 7.955], [4.37, 0.25, 5.592], [8.21, 5.29, 11.043], [9.456, 5.36, 5.296], [7.581, -0.154, 14.31], [3.315, 7.041, 8.597], [10.312, 10.236, 11.322], [7.223, 10.418, 11.085], [8.207, 6.273, 7.443], [3.06, 4.377, 6.351], [7.349, 2.369, 7.04], [5.508, 7.079, 14.346], [9.291, 5.017, 22.802], [5.794, 7.824, 22.858], [7.421, 7.186, 18.565], [0.544, 8.975, 22.426], [9.293, 10.267, 22.803], [7.542, 3.724, 22.431], [0.966, 6.785, 13.648], [0.543, 7.505, 21.036], [0.541, 4.981, 20.844], [2.291, 5.017, 22.798], [8.862, 8.821, 18.464], [5.725, 6.298, 19.278], [2.293, 1.142, 21.328], [4.539, 0.031, 17.039], [7.545, 8.974, 22.431], [5.79, 2.574, 22.858], [5.792, 1.138, 21.333], [0.542, 3.725, 22.426], [7.54, 2.254, 21.044], [1.278, 6.431, 16.774], [2.293, 6.391, 21.328], [6.525, 4.356, 16.329], [4.051, 10.23, 20.845], [3.018, 3.457, 18.271], [2.294, 7.827, 22.853], [4.048, 4.982, 20.846], [4.043, 3.725, 22.428], [4.572, 0.599, 14.134], [7.206, 6.127, 16.969], [4.434, 2.097, 17.743], [7.543, 7.504, 21.042], [0.472, 0.222, 17.181], [9.265, 8.802, 15.332], [7.542, 4.978, 20.848], [4.197, 2.462, 14.15], [0.183, 9.689, 18.799], [4.107, 5.063, 18.807], [4.045, 7.506, 21.04], [9.29, 1.139, 21.331], [3.957, 5.958, 16.989], [5.499, 5.218, 14.874], [7.606, 0.564, 16.84], [5.528, 2.353, 15.995], [7.542, 10.229, 20.848], [7.47, -0.044, 18.696], [5.792, 5.015, 22.805], [0.362, 3.676, 17.843], [2.128, 8.916, 18.75], [-0.13, 2.049, 15.555], [0.541, 10.23, 20.844], [1.372, 2.091, 17.171], [9.296, 7.827, 22.854], [3.906, 9.732, 18.773], [4.046, 8.975, 22.429], [0.54, 2.254, 21.037], [0.536, 5.431, 18.576], [2.913, 2.227, 15.962], [5.58, 3.816, 18.07], [2.32, 6.042, 19.252], [5.794, 6.389, 21.332], [4.043, 2.256, 21.039], [9.292, 6.39, 21.33], [5.793, 10.265, 22.807], [2.294, 10.268, 22.797], [6.057, 2.898, 13.563], [2.291, 2.577, 22.852], [6.273, 8.676, 15.585], [5.948, 0.286, 15.522], [6.152, 8.866, 18.662], [9.293, 2.577, 22.855], [1.379, 4.367, 12.188], [2.742, 6.29, 15.891], [9.311, 6.291, 19.141], [7.486, 4.019, 11.684], [7.481, 7.443, 13.859], [5.076, 7.106, 12.45], [-0.208, 4.505, 14.558], [9.332, 0.75, 19.264], [1.124, 5.151, 13.703], [9.353, 0.303, 15.83], [0.06, 8.472, 13.912], [5.688, 1.057, 19.165]]}, "run_times": ["melt and quench of 2 cells with the learned potential PET-MAD, 64 runs (155 atoms): 1,816 to 5,618 s each on 4 vCPUs (AMD EPYC, Intel Xeon).", "r²SCAN relaxation, 128 runs (155 atoms): 90 to 798 s each on 16 vCPUs (AMD EPYC, Intel Xeon).", "HSE06 single point, 4 runs (155 atoms): 434 to 780 s each on 16 vCPUs (AMD EPYC)."]}